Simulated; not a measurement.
{"series": "Binding of C₆H₄O₂²⁻, to give In(III) with n × catecholate, at a net charge of +3 − 2n", "what_changes": "the number of ligands, n", "about": "These values are gathered from the members' own records, and the series may have further members that aren't given here. A pair of members is compared in the methods that have both. The methods disagree on it if two put it in opposite orders, each by more than any stated margin, and it's otherwise too close to tell if one is within that margin. Signs are counted likewise. A percentage is null where the mean size is within the margin. Agreement between methods doesn't show that they're right.", "quantities": [{"quantity": "log₁₀ K of binding, with 12 outer waters", "methods_and_checks": ["Single points in def2-TZVPD and SMD water, with any CCSD(T) in a local approximation (DLPNO) and near its basis limit, on B3LYP-D4's structures and vibrations of the lowest forms that a learned potential proposed, at 25 °C. Any CCSD(T) has ωB97M-V's outer waters. All methods share their arrangements, which scatter by about 6 kJ/mol a solute, so small differences between members may be chance. Against 553 binding constants that were measured, or follow from measured constants, ωB97M-V's values with 12 outer waters were 2.5 powers of ten off on average (50% of their mean size), with a mean error of +1.8. The other methods' average misses were: PBE0-D3(BJ) 3.3, r²SCAN-D4 2.9, CCSD(T) 2.5 (on 131). Between like-charged cases that differ only in the ion or the ligand, the 2741 changes were off by 67% of their measured mean size, and 92% of the 1754 of a power of ten or more had the right sign. Within one oxidation state, the 2708 changes were off by 67% of their measured mean size, and 92% of the 1736 of a power of ten or more had the right sign. The check of ωB97M-V, whose marks were 2 powers of ten, 50% and 85%, was missed."], "members": [{"member": "n = 1", "note": "[In(H₂O)₆]³⁺ + C₆H₄O₂²⁻ ⇌ [In(C₆H₄O₂)(H₂O)₄]⁺ + 2 H₂O.", "ωB97M-V": 20.8, "PBE0-D3(BJ)": 20.3, "r²SCAN-D4": 18.9, "CCSD(T)": 22.3}, {"member": "n = 2", "note": "[In(C₆H₄O₂)(H₂O)₄]⁺ + C₆H₄O₂²⁻ ⇌ [In(C₆H₄O₂)₂(H₂O)₂]⁻ + 2 H₂O.", "ωB97M-V": 15.0, "PBE0-D3(BJ)": 14.2, "r²SCAN-D4": 12.9}, {"member": "n = 3", "note": "[In(C₆H₄O₂)₂(H₂O)₂]⁻ + C₆H₄O₂²⁻ ⇌ [In(C₆H₄O₂)₃]³⁻ + 2 H₂O.", "ωB97M-V": 12.0, "PBE0-D3(BJ)": 10.3, "r²SCAN-D4": 9.4}], "agreement": {"margin": 0.5, "all methods": {"on_each_member's_sign": {"agree": 3, "disagree": 0}, "on_each_pair's_order": {"agree": 3, "disagree": 0}}, "PBE0-D3(BJ) against ωB97M-V": {"on_each_member's_sign": {"agree": 3, "disagree": 0}, "on_each_pair's_order": {"agree": 3, "disagree": 0}, "mean_difference": -1.0, "mean_absolute_difference_as_percent_of_the_mean_size": 6.3, "mean_absolute_difference_in_changes_between_members_as_percent_of_their_mean_size": 13.6}, "r²SCAN-D4 against ωB97M-V": {"on_each_member's_sign": {"agree": 3, "disagree": 0}, "on_each_pair's_order": {"agree": 3, "disagree": 0}, "mean_difference": -2.2, "mean_absolute_difference_as_percent_of_the_mean_size": 13.8, "mean_absolute_difference_in_changes_between_members_as_percent_of_their_mean_size": 8.0}}}, {"quantity": "log₁₀ K of binding, with no outer waters", "methods_and_checks": ["Single points in def2-TZVPD and SMD water, with any CCSD(T) in a local approximation (DLPNO) and near its basis limit, on B3LYP-D4's structures and vibrations of the lowest forms that a learned potential proposed, at 25 °C. Each species' form was chosen by ωB97M-V, allowing for outer waters, and so needn't be its lowest without them, or in another method. Against 553 binding constants that were measured, or follow from measured constants, ωB97M-V's values with no outer waters were 9.3 powers of ten off on average (185% of their mean size), with a mean error of +9.3. The other methods' average misses were: PBE0-D3(BJ) 10.0, r²SCAN-D4 10.1, LC-ωPBE-D3(BJ) 10.4, CCSD(T) 9.1 (on 188). Between like-charged cases that differ only in the ion or the ligand, the 2741 changes were off by 121% of their measured mean size, and 93% of the 1754 of a power of ten or more had the right sign. Within one oxidation state, the 2708 changes were off by 120% of their measured mean size, and 93% of the 1736 of a power of ten or more had the right sign. The check of ωB97M-V, whose marks were 2 powers of ten, 50% and 85%, was missed."], "members": [{"member": "n = 1", "note": "[In(H₂O)₆]³⁺ + C₆H₄O₂²⁻ ⇌ [In(C₆H₄O₂)(H₂O)₄]⁺ + 2 H₂O.", "ωB97M-V": 38.8, "PBE0-D3(BJ)": 38.5, "r²SCAN-D4": 38.2, "LC-ωPBE-D3(BJ)": 39.2, "CCSD(T)": 40.3}, {"member": "n = 2", "note": "[In(C₆H₄O₂)(H₂O)₄]⁺ + C₆H₄O₂²⁻ ⇌ [In(C₆H₄O₂)₂(H₂O)₂]⁻ + 2 H₂O.", "ωB97M-V": 30.0, "PBE0-D3(BJ)": 29.7, "r²SCAN-D4": 29.5, "LC-ωPBE-D3(BJ)": 30.7}, {"member": "n = 3", "note": "[In(C₆H₄O₂)₂(H₂O)₂]⁻ + C₆H₄O₂²⁻ ⇌ [In(C₆H₄O₂)₃]³⁻ + 2 H₂O.", "ωB97M-V": 20.2, "PBE0-D3(BJ)": 19.3, "r²SCAN-D4": 19.7, "LC-ωPBE-D3(BJ)": 20.4}], "agreement": {"margin": 0.5, "all methods": {"on_each_member's_sign": {"agree": 3, "disagree": 0}, "on_each_pair's_order": {"agree": 3, "disagree": 0}}, "PBE0-D3(BJ) against ωB97M-V": {"on_each_member's_sign": {"agree": 3, "disagree": 0}, "on_each_pair's_order": {"agree": 3, "disagree": 0}, "mean_difference": -0.5, "mean_absolute_difference_as_percent_of_the_mean_size": 1.7, "mean_absolute_difference_in_changes_between_members_as_percent_of_their_mean_size": 3.2}, "r²SCAN-D4 against ωB97M-V": {"on_each_member's_sign": {"agree": 3, "disagree": 0}, "on_each_pair's_order": {"agree": 3, "disagree": 0}, "mean_difference": -0.533, "mean_absolute_difference_as_percent_of_the_mean_size": 1.8, "mean_absolute_difference_in_changes_between_members_as_percent_of_their_mean_size": 0.5}, "LC-ωPBE-D3(BJ) against ωB97M-V": {"on_each_member's_sign": {"agree": 3, "disagree": 0}, "on_each_pair's_order": {"agree": 3, "disagree": 0}, "mean_difference": 0.433, "mean_absolute_difference_as_percent_of_the_mean_size": 1.5, "mean_absolute_difference_in_changes_between_members_as_percent_of_their_mean_size": 2.7}}}, {"quantity": "the product's shortest bond from the centre to that ligand, in Å", "methods_and_checks": ["B3LYP-D4 in C-PCM water, with no outer waters. Each species' form was chosen by ωB97M-V, allowing for outer waters, and so needn't be its lowest without them, or in another method."], "members": [{"member": "n = 1", "note": "In [In(C₆H₄O₂)(H₂O)₄]⁺.", "B3LYP-D4": 2.106}, {"member": "n = 2", "note": "In [In(C₆H₄O₂)₂(H₂O)₂]⁻.", "B3LYP-D4": 2.131}, {"member": "n = 3", "note": "In [In(C₆H₄O₂)₃]³⁻.", "B3LYP-D4": 2.188}]}]}